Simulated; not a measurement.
{"property": "core-level binding energies and their shifts (XPS)", "surface": "bare Pt(111)", "species": "O2 (oxygen), adsorbed whole. 1 of its O is bonded to 1 Pt of the surface; 1 of its O is bonded to 2 Pt of the surface.", "structure_from": "r²SCAN+rVV10 in our DFT code relaxed it, after a search with a learned potential. It's the lowest structure found in which the adsorbate stays whole, and its reactions, which may lead lower, weren't searched for. In that functional it lies at -0.77 eV from the clean slab and the free adsorbate.", "series": ["Core levels after adsorption of light diatomic gases on bare Pt(111), changing the molecule", "Core levels after adsorption of oxidants on bare Pt(111), changing the oxidant", "Core levels after adsorption of O2 on the close-packed faces of bare metals, changing the metal"], "slab": "The slab was cut from the bulk crystal, with 4 atomic layers. The lowest 2 are held at the bulk's places. Here its cell has 64 Pt and 2 O in all, on 1.07 nm², which makes 0.94 of the added species per nm².", "definition": "A binding energy is the energy that takes one electron out of that atom's core shell, with the other electrons relaxed and the nuclei held, as in the main line of an X-ray photoelectron spectrum (XPS). It counts from the Fermi level. For a shift from a gas, the clean face's work function is added. A shift is this line less the other, so that a positive one is a higher binding energy. Its initial-state part is the change in the depth of the shell's Kohn–Sham level without a hole, and its final-state part is the rest, which is negative where the hole is better screened. Satellites, multiplets and vibrations are left out.", "method": "Plane-wave PAW DFT in VASP 6.6.1, in r²SCAN, RPBE and PBEsol, all on that one structure, with a cutoff of 450 eV, real-space projectors, Gaussian smearing of 0.15 eV, a Γ-centred 3×3 mesh, and the Coulomb kernel cut off across the vacuum. The PAW files are Pt and O. Each energy is the difference of two self-consistent total energies, with and without the hole (ΔSCF). The hole is spherical and has no spin, and the rest of the core is frozen. The runs have no spin. The electron goes to the Fermi level. Our own classical correction, for a charge and its mirror image with the calculated dipole, takes out the repulsion of the hole's periodic images. Charges are Bader's, from critic2, and count the hole's own. They're only a rough guide to a shift, since a hole makes its atom's basin swell, and the border between two atoms of one element moves easily. So a species' gain of Bader electrons overstates what the hole draws from the slab, most of all where its atom is bonded to the surface. A bond here is a distance within about 0.4 Å of the sum of two covalent radii.", "scale": "The calculation gives only differences, so each functional is made to match one measured line of each element, which no shift depends on: O 1s at 539.9 eV in H2O gas (as given by Ozaki et al., 2016); Pt 4f7/2 at 71.07 eV from the Fermi level in platinum (as given by NIST Technical Note 1289).", "known_errors": "Our lab check was on faces of metals, clean and with atoms or small molecules. r²SCAN missed 19 measured shifts of the substrate's own top atoms by 0.07 eV on average, or 20% of their mean size (RPBE by 0.06 eV and PBEsol by 0.06 eV), and by 0.1 at most, and had the right sign in 15 of the 15 of 0.2 eV or more. It missed 34 binding energies by 0.20 eV on average, or 0.05% (RPBE by 0.26 eV and PBEsol by 0.27 eV), and by 0.7 at most. In a change of those from one species or surface to another it missed by 0.29 eV, or 23% of the changes' mean size. That met our own marks. On the molecules by which we chose the PAW files, r²SCAN's shifts differed on average from those of all-electron PySCF, whose whole core relaxes, by 0.03 eV for O (2%; 8 molecules; 0.05 eV in the final-state part alone) and 0.03 eV for Pt (2%; 3 molecules; 0.05 eV in the final-state part alone). In tests on Al, Cu or Ru, a line moved by 0.02 eV on average and 0.07 at most with the holes twice as far apart, at the same coverage (6 holes, in PBEsol); by 0.01 eV on average and 0.02 at most with a finer k-mesh (6 holes, in PBEsol); by 0.04 eV on average and 0.14 at most with a cutoff of 600 eV and exact projectors (6 holes, in r²SCAN). At the top of a tall species the holes' distance moved one by 0.11 eV. No thicker slab of a metal was tested. No shift of a surface species from a free molecule was checked against measurements, and such a one also has the error of the face's vacuum level. The lines are for this coverage, and include the field of the species in the other cells. In three PBEsol tests outside metals, a quarter of the coverage moved a line by 0.14 to 0.37 eV, or 14 to 27% of the species' change to the vacuum level. A line also depends on its structure: bonds 0.02 Å shorter moved one molecule's Hf 4f by 0.22 eV.", "substrate": {"about": "Its own lines are of a hole in a supercell of 64 atoms of the bulk crystal, at the slab's calculated lattice. The scales' crystals have lattices of their own, so even a pure metal's line can differ a little from the one that sets its scale.", "binding_energy_eV": {"Pt 4f7/2": {"r²SCAN": 71.06, "RPBE": 71.06, "PBEsol": 71.06}}, "clean_face's_work_function_eV": {"r²SCAN": 5.79, "RPBE": 5.53, "PBEsol": 5.84}, "work_function_with_the_species_in_r²SCAN_eV": 5.93}, "lines": [{"line": "O 1s", "atom": "O1", "which_is": "O in O2, bonded to O, and to 2 Pt of the surface", "atoms_like_it_with_itself": 1, "bond_lengths_ang": {"O": [1.39], "surface Pt": [2.12, 2.13]}, "height_over_the_clean_face's_outermost_heavy_atom_ang": 1.5, "binding_energy_eV": {"r²SCAN": 531.3, "RPBE": 531.43, "PBEsol": 531.65}, "shifts": [{"from": "free H2O's O bonded to 2 H", "eV": {"r²SCAN": -2.82, "RPBE": -2.94, "PBEsol": -2.41}, "initial-state_part_in_r²SCAN_eV": 3.84, "final-state_part_in_r²SCAN_eV": -6.66}], "in_r²SCAN": {"bader_charge_without_and_with_the_hole_e": [-0.36, -0.32], "species'_gain_of_bader_electrons_with_the_hole": 0.89, "correction_for_the_hole's_images_already_included_eV": 0.0}}, {"line": "O 1s", "atom": "O2", "which_is": "O in O2, bonded to O, and to Pt of the surface", "atoms_like_it_with_itself": 1, "bond_lengths_ang": {"O": [1.39], "surface Pt": [2.0]}, "height_over_the_clean_face's_outermost_heavy_atom_ang": 1.8, "binding_energy_eV": {"r²SCAN": 530.54, "RPBE": 530.65, "PBEsol": 530.82}, "shifts": [{"from": "free H2O's O bonded to 2 H", "eV": {"r²SCAN": -3.57, "RPBE": -3.72, "PBEsol": -3.24}, "initial-state_part_in_r²SCAN_eV": 2.77, "final-state_part_in_r²SCAN_eV": -6.34}], "in_r²SCAN": {"bader_charge_without_and_with_the_hole_e": [-0.31, -0.26], "species'_gain_of_bader_electrons_with_the_hole": 0.86, "correction_for_the_hole's_images_already_included_eV": 0.0}}, {"line": "Pt 4f7/2", "atom": "Pt3", "which_is": "surface Pt bonded to 9 Pt, and to O of the species", "atoms_like_it_with_itself": 3, "bond_lengths_ang": {"Pt": "2.69 to 3.03", "species O": [2.13]}, "height_over_the_clean_face's_outermost_heavy_atom_ang": 0.0, "binding_energy_eV": {"r²SCAN": 71.17, "RPBE": 71.12, "PBEsol": 71.12}, "shifts": [{"from": "the substrate's own line", "eV": {"r²SCAN": 0.11, "RPBE": 0.06, "PBEsol": 0.06}, "initial-state_part_in_r²SCAN_eV": -0.03, "final-state_part_in_r²SCAN_eV": 0.14}], "in_r²SCAN": {"bader_charge_without_and_with_the_hole_e": [0.15, 0.17], "range_of_the_like_atoms'_initial-state_shifts_from_this_one_eV": [0.0, 0.2], "correction_for_the_hole's_images_already_included_eV": 0.0}}], "agreement_of_the_functionals": {"shifts_whose_sign_they_agree_on": 2, "shifts_whose_sign_they_disagree_on": 0, "other_shifts_within_0.1_eV_of_zero_in_one_or_more": 1, "their_mean_span": "0.35 eV, or 16% of the shifts' mean size"}, "clean_face's_top_atoms'_binding_energies_in_r²SCAN_eV": ["Pt bonded to 9 Pt, 0.0 Å deep: 70.72", "Pt bonded to 12 Pt, 2.3 Å deep: 71.01"], "structure": {"about": "In Å, with z along the outward normal. The atoms with lines are numbered, and the rest of the species and the slab's nearest atoms follow.", "cell_ang": [[11.102, 0.0, 0.0], [-5.551, 9.615, 0.0], [0.0, 0.0, 19.0]], "atoms": ["O1 0.00 0.00 0.00", "O2 -1.18 0.68 0.28", "Pt3 1.08 1.04 -1.51", "Pt -1.96 1.13 -1.50", "Pt -0.36 -1.45 -1.51", "Pt 2.30 1.83 -3.77", "Pt 3.80 1.04 -1.54", "Pt 2.37 3.47 -1.54", "Pt 2.42 -1.40 -1.58", "Pt 0.96 -0.55 -3.83", "Pt -0.41 3.46 -1.58", "Pt -0.44 1.84 -3.80", "Pt -3.20 -1.38 -1.58"]}, "run_times": ["the ground state of a slab in VASP, in PBEsol and then RPBE and then r²SCAN (66 atoms): 1,743 s on 16 vCPUs (Intel Xeon).", "a core hole of a slab in VASP, in PBEsol and then RPBE and then r²SCAN, 3 runs (66 atoms): 1,470 to 2,187 s each on 16 vCPUs (AMD EPYC, Intel Xeon)."]}